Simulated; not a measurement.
{"material": "amorphous Al₇₉P₂₁ oxide", "family": "silicate glasses and oxynitrides", "design": {"base": "Al", "second": "P", "second_percent": 21, "third": null, "third_percent": 0, "fourth": null, "fourth_percent": 0, "nitrogen": 0}, "nominal_atomic_percent": {"Al": 29.15, "O": 63.1, "P": 7.75}, "method": "One cell of this glass, which learned potentials quenched from the melt and DFT then relaxed. One cell's values scatter about the glass's. Springs kept the hot anions from pairing. So fast a quench leaves more disorder than a real glass has, and the composition may really crystallise or unmix. VASP then calculated the cells in r²SCAN+rVV10 at one k-point, without spin. A learned potential proposes how the ions follow a strain or a field, and directions in which it slides are pinned. That can leave one cell's modulus a fifth too high. The moduli are Voigt's averages, an upper bound. Neighbours are counted within 1.32 times the cation's usual distance to its three nearest anions, and their means are over the cations. The mean bond length averages each kind of bond's median. The formation energy is from the elements' crystals and molecules, with no correction. The electrons' responses are plain r²SCAN's. The spectrum is of independent electrons on a finer mesh, with the empty bands raised by HSE06's shift. Tauc's line is fitted where α is 30,000 to 200,000 per cm, and no gap is given where it ends well below the cells' lowest transitions. The index is at 633 nm, from ε∞ in a finite field, with that spectrum's dispersion.", "check_against_measurements": {"summary": "Against measurements on dense films and bulk glasses of oxides and oxynitrides, this method's mean error, and its root-mean-square error in a change, were: density 1% low and 5% (45 cases); Young's modulus 18% low and 21% (29 cases); index 1% high and 3% (34 cases); dielectric constant κ 3% low and 37% (76 cases); Tauc gap 13% low and 23% (31 cases, and 1 with no value). Over amorphous materials of all sorts, they were 1% high and 2% for 50 bond lengths, and 1% high and 13% for 53 coordination numbers. No formation energy or thermal conductivity was compared.", "properties": {"density": {"bar": "met", "least_change_taken_as_resolved": "12%"}, "Young's modulus": {"bar": "missed, with an error in a change of 21% (23% among films), against a bar of 11% and 64% for predicting no change", "least_change_taken_as_resolved": "26%"}, "refractive index": {"bar": "missed, with an error in a change of 4.1% among films, against a bar of 3.5% and 19% for predicting no change", "least_change_taken_as_resolved": "7%"}, "dielectric constant κ": {"bar": "missed, with an error in a change of 37% (45% among films), against a bar of 15% and 90% for predicting no change", "least_change_taken_as_resolved": "57%"}, "Tauc gap": {"bar": "missed, with an error in a change of 23%, against a bar of 9% and 39% for predicting no change", "least_change_taken_as_resolved": "26%"}, "mean bond length": {"bar": "missed, with an error in a change of 2.7% among films, against a bar of 2% and 22% for predicting no change", "least_change_taken_as_resolved": "4%"}, "mean coordination number": {"bar": "missed, with an error in a change of 13% (15% among films), against a bar of 10% and 69% for predicting no change", "least_change_taken_as_resolved": "17%"}}}, "atoms_in_the_cell": {"Al": 30, "O": 65, "P": 8}, "density_g_per_cm3": 2.868, "youngs_modulus_gpa": 108.573, "mean_coordination": 4.421, "mean_bond_length_angstrom": 1.748, "formation_energy_ev_per_atom": -3.002, "static_dielectric_constant": 6.448, "refractive_index": 1.602, "tauc_gap_ev": 6.114, "bulk_modulus_gpa": 89.408, "shear_modulus_gpa": 41.836, "electronic_dielectric_constant": 2.532, "hse06_gap_between_levels_at_gamma_ev": 5.447, "failures": [], "structure_from_the_learned_potential": {"cubic_cell_side_angstrom": 10.668, "positions_angstrom": {"Al": [[3.249, 10.004, 4.508], [5.874, 3.436, 5.842], [9.719, 10.655, 1.978], [2.297, 3.874, 5.15], [1.028, 2.382, 7.951], [6.036, 8.352, 8.92], [6.164, 2.848, 3.16], [4.589, 5.791, 7.436], [7.918, 10.166, 7.21], [10.568, 7.989, 3.505], [3.461, 1.902, 7.119], [3.156, 8.549, 7.189], [2.628, 6.993, 4.892], [2.866, 1.576, 10.376], [6.773, 1.793, 7.828], [5.362, 0.462, 5.559], [10.482, 5.123, 3.975], [8.945, 3.674, 6.526], [4.159, 4.18, 0.801], [2.569, 8.16, 2.024], [7.367, 5.853, 7.763], [3.507, 9.276, 9.827], [8.043, 6.714, 2.415], [5.418, 1.183, 0.202], [4.883, 5.072, 3.912], [1.168, 8.121, 9.751], [5.232, 8.294, 3.62], [9.89, 4.288, 9.419], [10.426, 1.877, 0.04], [7.906, 0.274, 9.81]], "O": [[9.76, 6.495, 3.068], [4.275, 2.548, 0.239], [9.651, 4.598, 5.323], [8.475, 7.595, 0.892], [0.709, 0.572, 7.47], [5.085, 8.05, 10.552], [1.04, 4.468, 8.719], [6.553, 1.605, 9.625], [9.327, 3.337, 0.45], [1.614, 7.548, 3.384], [10.189, 2.378, 6.537], [9.697, 8.09, 5.06], [6.243, 9.399, 2.691], [7.521, 8.823, 6.103], [3.357, 6.823, 6.676], [9.27, 10.631, 6.066], [6.017, 6.981, 2.052], [7.968, 5.106, 1.681], [10.044, 3.971, 2.684], [5.223, 5.494, 0.155], [2.464, 8.762, 5.542], [8.712, 4.556, 8.106], [3.991, 0.154, 10.483], [9.904, 5.795, 10.377], [2.336, 0.468, 3.394], [6.791, 10.404, 0.536], [4.506, 9.08, 8.307], [1.585, 2.819, 3.896], [3.587, 0.601, 5.917], [10.48, 9.208, 2.339], [1.554, 5.425, 4.701], [4.012, 4.202, 5.198], [10.4, 2.576, 9.13], [5.009, 9.524, 4.927], [5.841, 6.838, 8.145], [8.179, 6.517, 6.336], [7.446, 7.41, 4.048], [2.104, 2.954, 6.604], [0.62, 0.734, 5.012], [7.455, 2.813, 6.51], [6.398, 0.311, 6.902], [7.791, 2.798, 2.366], [3.699, 9.055, 2.962], [7.981, 6.867, 9.232], [7.403, 9.434, 8.867], [2.536, 4.496, 0.111], [9.36, 0.489, 0.288], [5.092, 2.455, 7.241], [1.37, 1.566, 0.481], [2.614, 1.817, 8.679], [8.131, 0.222, 2.694], [8.417, 0.913, 8.25], [5.731, 1.898, 4.603], [2.118, 9.007, 8.581], [0.005, 1.301, 2.694], [6.414, 4.297, 4.273], [3.616, 6.783, 1.47], [4.739, 3.998, 2.457], [1.959, 6.584, 9.546], [5.832, 1.221, 2.051], [4.347, 6.749, 4.169], [3.525, 4.888, 8.544], [2.2, 8.761, 0.396], [10.109, 8.172, 9.774], [6.003, 4.889, 6.916]], "P": [[10.431, 0.859, 6.332], [5.026, 6.825, 0.877], [6.789, 10.617, 2.074], [8.783, 3.833, 1.857], [2.272, 5.111, 9.39], [1.16, 1.377, 3.675], [8.242, 7.698, 5.394], [9.092, 7.095, 10.252]]}}, "structure_relaxed_by_dft": {"cubic_cell_side_angstrom": 10.668, "positions_angstrom": {"Al": [[3.255, 10.007, 4.5], [5.876, 3.431, 5.841], [9.706, 10.664, 1.992], [2.299, 3.875, 5.144], [1.03, 2.414, 7.963], [6.039, 8.353, 8.909], [6.157, 2.845, 3.16], [4.587, 5.79, 7.426], [7.929, 10.163, 7.215], [10.567, 7.984, 3.512], [3.455, 1.903, 7.119], [3.162, 8.559, 7.177], [2.636, 6.995, 4.888], [2.869, 1.574, 10.38], [6.779, 1.799, 7.826], [5.364, 0.467, 5.565], [10.49, 5.128, 3.975], [8.946, 3.679, 6.525], [4.168, 4.179, 0.791], [2.577, 8.157, 2.023], [7.354, 5.845, 7.767], [3.512, 9.27, 9.817], [8.029, 6.72, 2.407], [5.419, 1.177, 0.199], [4.891, 5.075, 3.91], [1.172, 8.122, 9.747], [5.245, 8.298, 3.623], [9.877, 4.275, 9.427], [10.427, 1.876, 0.053], [7.909, 0.279, 9.812]], "O": [[9.751, 6.495, 3.069], [4.279, 2.545, 0.237], [9.691, 4.599, 5.341], [8.473, 7.586, 0.883], [0.727, 0.587, 7.479], [5.09, 8.044, 10.54], [1.04, 4.44, 8.72], [6.554, 1.61, 9.621], [9.324, 3.337, 0.465], [1.614, 7.551, 3.38], [10.18, 2.376, 6.56], [9.691, 8.063, 5.071], [6.235, 9.398, 2.671], [7.529, 8.811, 6.119], [3.367, 6.832, 6.663], [9.292, 10.616, 6.09], [6.029, 6.984, 2.037], [7.961, 5.105, 1.687], [10.032, 3.971, 2.697], [5.227, 5.496, 0.148], [2.466, 8.766, 5.531], [8.702, 4.552, 8.11], [3.992, 0.151, 10.473], [9.89, 5.785, 10.377], [2.322, 0.458, 3.4], [6.791, 10.42, 0.535], [4.513, 9.085, 8.296], [1.599, 2.813, 3.892], [3.585, 0.6, 5.917], [10.449, 9.211, 2.361], [1.562, 5.428, 4.691], [4.016, 4.205, 5.193], [10.393, 2.569, 9.145], [5.021, 9.534, 4.922], [5.833, 6.837, 8.139], [8.148, 6.492, 6.319], [7.438, 7.424, 4.045], [2.101, 2.956, 6.597], [0.606, 0.758, 5.02], [7.46, 2.811, 6.503], [6.414, 0.313, 6.895], [7.784, 2.8, 2.372], [3.705, 9.051, 2.963], [7.98, 6.87, 9.222], [7.406, 9.437, 8.873], [2.544, 4.497, 0.099], [9.353, 0.495, 0.298], [5.092, 2.443, 7.232], [1.372, 1.566, 0.487], [2.619, 1.84, 8.685], [8.119, 0.227, 2.701], [8.425, 0.916, 8.254], [5.724, 1.901, 4.605], [2.125, 8.996, 8.574], [10.666, 1.303, 2.706], [6.418, 4.295, 4.277], [3.623, 6.786, 1.466], [4.75, 4.007, 2.45], [1.928, 6.57, 9.539], [5.825, 1.222, 2.056], [4.36, 6.751, 4.16], [3.514, 4.9, 8.529], [2.211, 8.751, 0.393], [10.109, 8.162, 9.77], [5.998, 4.875, 6.925]], "P": [[10.437, 0.864, 6.352], [5.03, 6.826, 0.87], [6.782, 10.62, 2.074], [8.775, 3.835, 1.867], [2.267, 5.107, 9.38], [1.156, 1.376, 3.683], [8.232, 7.685, 5.399], [9.089, 7.09, 10.243]]}}, "run_times": ["melt and quench on the learned potential PET-MAD-S 1.6 (with VASP's single points, to correct its pressure), 6 runs (103 atoms): 6,043 to 7,873 s each on 4 vCPUs (AMD EPYC).", "r²SCAN+rVV10 relaxation in VASP, 6 runs (103 atoms): 193 to 383 s each on 16 vCPUs (AMD EPYC, Intel Xeon).", "r²SCAN response to a field in VASP, 4 runs (103 atoms): 509 to 1,897 s each on 16 vCPUs (AMD EPYC).", "r²SCAN response to a field in VASP (again, by damped steps, as the Born charges had missed their sum rule) (103 atoms): 1,474 s on 16 vCPUs (AMD EPYC).", "r²SCAN+rVV10 force constants in VASP, 4 runs (103 atoms): 351 to 609 s each on 16 vCPUs (AMD EPYC, Intel Xeon).", "r²SCAN+rVV10 elastic constants in VASP, 6 runs (103 atoms): 583 to 1,097 s each on 16 vCPUs (AMD EPYC, Intel Xeon).", "HSE06 levels in VASP, 4 runs (103 atoms): 101 to 181 s each on 16 vCPUs (AMD EPYC).", "r²SCAN optical spectrum in VASP, 4 runs (103 atoms): 392 to 612 s each on 16 vCPUs (AMD EPYC)."]}